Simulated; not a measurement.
{"formula": "Tm10Mn13C18", "space_group": "I-43m", "property": "relaxed structure and formation energy", "method": {"name": "r²SCAN", "program": "our DFT code", "known_error": "On magnetic metals in our tests, it missed measured formation enthalpies by 0.08 eV per atom and volumes by 2% on average. Its competing phases and elements may have used any of our builds. Put on one zero, their energies agreed within 0.13 meV per atom in nine of ten, but about one magnetic run in fifty ended in another state."}, "notes": ["A learned potential took the relaxation's first steps, and DFT finished it. No distortion of lower symmetry was looked for, except any that an order of spins or orbitals brings, so the crystal may be unstable against one.", "The hull is built from a list of measured and predicted phases of these elements, in the same method. Most of those were relaxed by a learned potential and then loosely by DFT, which in a few left the potential's cell as it was.", "The states at the Fermi level are averaged over about 0.1 eV.", "A label such as Tm1 counts that element's sites, in the structure's order.", "Our list of phases has no other structure of this formula, so none was compared.", "Tm is calculated as trivalent, with its 4f electrons held in the core, so their moment and levels are left out. Its PAW file is pslibrary's, regenerated with an added f projector that was set by agreement with VASP.", "Holding 4f in the core leaves false steps in formation energy from one lanthanide to the next. The energy above the hull mostly cancels these steps. A frozen 4f shell overstates the lanthanides' contraction.", "r²SCAN can give a metal moments that are too large, or that the real one lacks, and can choose the wrong order."], "caution": "Some of these results are doubtful; see the notes after them.", "structure": {"cell": {"a": 10.031}, "sites": [["Tm", "8c", 0.2059, 0.2059, 0.2059], ["Tm", "12d", 0.25, 0.5, 0], ["Mn", "2a", 0, 0, 0], ["Mn", "24g", 0.0786, 0.0786, 0.7385], ["C", "12e", 0.4314, 0, 0], ["C", "24g", 0.2401, 0.2401, 0.4627]], "relaxed_in": "r²SCAN", "before_relaxation": {"source": "a calculated one from the Materials Project", "space_group": "I-43m", "cell": {"a": 9.991}, "sites": [["Tm", "8c", 0.2049, 0.2049, 0.2049], ["Tm", "12d", 0.25, 0.5, 0], ["Mn", "2a", 0, 0, 0], ["Mn", "24g", 0.0773, 0.0773, 0.7426], ["C", "12e", 0.4309, 0, 0], ["C", "24g", 0.2406, 0.2406, 0.4623]]}}, "values": {"formation_energy_eV_per_atom": -0.398, "energy_above_hull_meV_per_atom": 0, "band_gap_eV": 0.0, "states_at_fermi_level_per_eV_per_atom": 0.28, "unenhanced_sommerfeld_coefficient_mJ_per_K2_per_mol_of_atoms": 0.65, "density_g_per_cm3": 8.62, "volume_Å3_per_atom": 12.31, "magnetic_order_without_4f_moments": "antiferromagnetic", "kind_of_order_is_decided_in_this_method": false, "net_moment_without_4f_moments_μB_per_formula_unit": 0.0, "dimensions_of_bonding": 3, "is_polar": false, "nearest_neighbours_Å": {"C–C": 1.38, "Mn–C": 1.87, "Mn–Mn": 2.23, "Tm–C": 2.44}, "neighbours": {"Tm1": "6 C (3 at 2.56 and 3 at 2.62 Å), 10 Mn (3 at 3.07, 6 at 3.18 and 1 at 3.58 Å) and 6 Tm at 3.63 Å [TmC₆ octahedron, angles 74 to 111°]", "Tm2": "8 C (4 at 2.44 and 4 at 2.60 Å), 4 Mn at 3.05 Å and 8 Tm (4 at 3.55 and 4 at 3.63 Å)", "Mn1": "12 Mn at 2.85 Å and 4 Tm at 3.58 Å", "Mn2": "3 C (2 at 1.87 and 1 at 2.04 Å), 4 Mn (1 at 2.23, 2 at 2.59 and 1 at 2.85 Å) and 5 Tm (2 at 3.05, 1 at 3.07 and 2 at 3.18 Å)", "C1": "1 C at 1.38 Å, 2 Mn at 2.04 Å and 4 Tm at 2.60 Å", "C2": "2 Mn at 1.87 Å (88° apart) and 4 Tm (2 at 2.44, 1 at 2.56 and 1 at 2.62 Å)"}, "lowest_mixture_of_other_formulas": [{"formula": "Tm11Mn12C18", "space_group": "I-43m", "share_of_atoms": 0.647, "formation_energy_eV_per_atom": -0.418, "structure_is_by_analogy": true}, {"formula": "TmMnC2", "space_group": "Amm2", "share_of_atoms": 0.281, "formation_energy_eV_per_atom": -0.389, "structure_is_by_analogy": true}, {"formula": "Mn4C", "space_group": "Pm-3m", "share_of_atoms": 0.072, "formation_energy_eV_per_atom": -0.076, "structure_is_from": "our own calculations"}], "energy_above_that_mixture_meV_per_atom": -13}, "notes_on_the_results": {"notes": ["Through its 6 C, Tm1 shares edges with 6 Tm and 3 Mn, and corners with 6 Tm (Tm–C–Tm 173°) and 6 Mn. Through its 8 C, Tm2 shares faces with 4 Tm, edges with 6 Tm and 4 Mn, and corners with 8 Mn. Through its 3 C, Mn2 shares edges with 3 Tm, and corners with 6 Tm and 3 Mn (Mn–C–Mn 66 to 88°).", "The formation energy is relative to hcp Tm (taken without spin, though weak 5d moments would lower that metal by about 25 meV per atom in r²SCAN with 4f frozen), antiferromagnetic δ-Mn (lower in r²SCAN than its usual form) and graphite.", "The relaxed crystal is itself among the listed phases, one from the Materials Project, and the Materials Project or the COD lists a sample in its space group.", "The magnetic order is undecided, since the orders that were compared may have ended in different structures or states.", "In its magnetic order, a distortion shifts atoms by up to 0.04 Å, which is averaged out in the structure that is given."]}, "run_times": {"relaxation_and_ground_state": ["The learned potential PET-OMat, first guess at the structure, which DFT may not use (41 atoms): 14 s on 4 vCPUs (AMD EPYC).", "Our DFT code, r²SCAN single point (41 atoms, 3×3×3 k-mesh, spin-polarised): 45 s on 4 vCPUs (AMD EPYC).", "Our DFT code, r²SCAN single point, 62 runs (spin-polarised): from 24 s (41 atoms, 128 k-points, light settings) to 11 min (82 atoms, 108 k-points) on 16 vCPUs (AMD EPYC), summing to 2.2 h.", "Our DFT code, r²SCAN relaxation, 12 runs (spin-polarised): from 44 s (41 atoms, 5×5×5 k-mesh, 5 steps) to 11 min (82 atoms, 48 k-points, 7 steps) on 16 vCPUs, summing to 67 min.", "Our DFT code, r²SCAN single point with band energies (82 atoms, 108 k-points, bands at 146 k-points, spin-polarised): 17 min on 16 vCPUs (AMD EPYC).", "Together these used 58 vCPU-hours."]}}